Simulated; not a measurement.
{"material": "amorphous Ti₃₀Si₂₄Zr₂₄Ge₂₂ oxide", "family": "optical oxide films and glasses", "design": {"base": "Ti", "second": "Si", "second_percent": 24, "third": "Zr", "third_percent": 24, "fourth": "Ge", "fourth_percent": 22}, "nominal_atomic_percent": {"Ge": 7.33, "O": 66.67, "Si": 8.0, "Ti": 10.0, "Zr": 8.0}, "method": "One cell of this glass, which learned potentials quenched from the melt and DFT then relaxed. One cell's values scatter about the glass's. Springs kept the hot anions from pairing. So fast a quench leaves more disorder than a real glass has, and the composition may really crystallise or unmix. VASP then calculated the cells in r²SCAN+rVV10 at one k-point, without spin. A cell counts as relaxed if no force is over 0.15 eV/Å. A learned potential proposes how the ions follow a strain or a field, and directions in which it slides are pinned. That can leave one cell's modulus a fifth too high. The moduli are Voigt's averages, an upper bound. Neighbours are counted within 1.32 times the cation's usual distance to its three nearest anions, and their means are over the cations. The mean bond length averages each kind of bond's median. The formation energy is from the elements' crystals and molecules, whose runs had their own cutoff and k-meshes, with no correction. The electrons' responses are plain r²SCAN's. The spectrum is of independent electrons on a finer mesh, with the empty bands raised by HSE06's shift. Tauc's line is fitted where α is 30,000 to 200,000 per cm, and no gap is given where it ends well below the cells' lowest transitions. The index is at 633 nm, from ε∞ in a finite field, with that spectrum's dispersion.", "check_against_measurements": {"summary": "Against measurements on dense films and bulk glasses of oxides and oxynitrides, this method's mean error, and its root-mean-square error in a change, were: density 1% low and 5% (45 cases); Young's modulus 18% low and 21% (29 cases); index 1% high and 3% (34 cases); dielectric constant κ 3% low and 37% (76 cases); Tauc gap 13% low and 23% (31 cases, and 1 with no value). Over amorphous materials of all sorts, they were 1% high and 2% for 50 bond lengths, and 1% high and 13% for 53 coordination numbers. No formation energy or thermal conductivity was compared.", "properties": {"density": {"bar": "met", "least_change_taken_as_resolved": "12%"}, "Young's modulus": {"bar": "missed, with an error in a change of 21% (23% among films), against a bar of 11% and 64% for predicting no change", "least_change_taken_as_resolved": "26%"}, "refractive index": {"bar": "missed, with an error in a change of 4.1% among films, against a bar of 3.5% and 19% for predicting no change", "least_change_taken_as_resolved": "7%"}, "dielectric constant κ": {"bar": "missed, with an error in a change of 37% (45% among films), against a bar of 15% and 90% for predicting no change", "least_change_taken_as_resolved": "57%"}, "Tauc gap": {"bar": "missed, with an error in a change of 23%, against a bar of 9% and 39% for predicting no change", "least_change_taken_as_resolved": "26%"}, "mean bond length": {"bar": "missed, with an error in a change of 2.7% among films, against a bar of 2% and 22% for predicting no change", "least_change_taken_as_resolved": "4%"}, "mean coordination number": {"bar": "missed, with an error in a change of 13% (15% among films), against a bar of 10% and 69% for predicting no change", "least_change_taken_as_resolved": "17%"}}}, "atoms_in_the_cell": {"Ge": 7, "O": 66, "Si": 8, "Ti": 10, "Zr": 8}, "density_g_per_cm3": 3.968, "youngs_modulus_gpa": 78.132, "mean_coordination": 4.97, "mean_bond_length_angstrom": 1.89, "formation_energy_ev_per_atom": -2.915, "static_dielectric_constant": 12.977, "refractive_index": 1.947, "tauc_gap_ev": 4.476, "bulk_modulus_gpa": 60.223, "shear_modulus_gpa": 30.431, "electronic_dielectric_constant": 3.661, "hse06_gap_between_levels_at_gamma_ev": 4.745, "failures": [], "structure_from_the_learned_potential": {"cubic_cell_side_angstrom": 10.778, "positions_angstrom": {"Ge": [[4.788, 6.501, 9.666], [5.411, 10.088, 5.56], [4.551, 1.278, 3.026], [2.026, 3.062, 3.967], [1.393, 0.553, 9.536], [1.318, 5.623, 7.859], [8.416, 8.38, 5.441]], "O": [[9.512, 3.039, 10.458], [5.41, 6.0, 0.424], [0.333, 8.145, 0.553], [6.74, 0.463, 5.973], [2.34, 4.613, 4.751], [6.219, 4.231, 2.139], [1.797, 0.394, 7.871], [2.349, 6.353, 6.659], [10.455, 0.635, 9.589], [6.226, 2.142, 3.725], [9.248, 9.234, 4.074], [7.93, 7.015, 6.905], [4.754, 5.947, 5.709], [5.936, 7.609, 8.857], [10.321, 4.034, 5.826], [8.579, 9.491, 6.918], [0.311, 2.477, 3.625], [2.801, 8.875, 2.295], [1.939, 10.094, 10.643], [5.844, 9.482, 0.41], [9.118, 9.111, 9.693], [9.507, 6.755, 9.832], [1.949, 2.114, 10.082], [1.792, 2.08, 5.582], [1.676, 3.913, 8.133], [6.217, 1.604, 8.19], [8.696, 7.868, 1.399], [7.981, 0.899, 10.508], [2.378, 6.494, 1.575], [7.819, 3.39, 6.806], [4.211, 0.074, 9.175], [0.826, 8.537, 8.575], [7.992, 4.871, 8.596], [1.704, 6.269, 9.483], [1.731, 3.795, 2.119], [9.146, 1.362, 7.557], [10.382, 5.922, 7.611], [0.195, 4.837, 0.317], [6.122, 3.63, 10.249], [10.374, 8.103, 6.015], [8.464, 2.714, 2.387], [0.219, 0.091, 5.684], [5.419, 1.276, 1.49], [7.982, 5.143, 0.537], [4.764, 10.573, 4.015], [6.612, 8.601, 5.229], [8.803, 1.539, 4.797], [4.708, 8.921, 6.705], [0.465, 10.277, 3.053], [7.529, 4.099, 4.505], [2.245, 9.538, 5.265], [3.98, 2.624, 8.446], [9.918, 5.176, 2.776], [3.177, 6.981, 4.115], [10.248, 1.233, 1.303], [2.922, 0.794, 2.229], [8.56, 6.723, 4.58], [3.687, 7.903, 9.874], [3.72, 2.633, 3.752], [3.215, 4.319, 10.333], [4.175, 0.651, 6.57], [6.684, 9.99, 8.679], [4.957, 5.413, 8.287], [0.777, 7.637, 3.478], [7.783, 10.636, 2.318], [5.397, 3.228, 6.307]], "Si": [[6.398, 4.711, 0.615], [7.162, 3.356, 3.1], [3.174, 5.874, 5.308], [9.496, 1.42, 10.613], [2.304, 7.457, 2.877], [9.538, 8.068, 0.056], [4.634, 1.161, 8.072], [2.706, 3.26, 9.221]], "Ti": [[1.698, 8.066, 10.007], [6.743, 2.489, 5.557], [2.213, 0.376, 6.137], [7.736, 0.259, 7.614], [1.848, 10.303, 1.812], [9.126, 4.9, 9.969], [6.75, 0.202, 0.931], [1.938, 4.969, 0.73], [5.265, 9.339, 9.517], [0.489, 9.252, 4.845]], "Zr": [[5.79, 7.25, 6.783], [8.76, 5.081, 6.125], [10.356, 3.478, 1.864], [10.281, 2.036, 5.992], [9.676, 7.996, 8.036], [9.408, 0.547, 3.166], [9.659, 7.073, 2.944], [6.23, 3.724, 8.244]]}}, "structure_relaxed_by_dft": {"cubic_cell_side_angstrom": 10.785, "positions_angstrom": {"Ge": [[4.791, 6.504, 9.713], [5.436, 10.108, 5.62], [4.613, 1.278, 3.073], [2.084, 3.052, 3.946], [1.388, 0.55, 9.532], [1.278, 5.6, 7.838], [8.421, 8.439, 5.413]], "O": [[9.59, 3.07, 10.505], [5.428, 6.001, 0.463], [0.301, 8.107, 0.525], [6.788, 0.472, 6.028], [2.35, 4.59, 4.778], [6.139, 4.129, 2.173], [1.865, 0.397, 7.887], [2.347, 6.341, 6.669], [10.448, 0.705, 9.48], [6.277, 2.085, 3.807], [9.277, 9.279, 4.039], [7.941, 6.971, 6.869], [4.768, 5.924, 5.727], [5.957, 7.592, 8.889], [10.352, 3.996, 5.8], [8.609, 9.516, 6.931], [0.345, 2.459, 3.625], [2.811, 8.893, 2.286], [1.886, 10.094, 10.66], [5.861, 9.49, 0.369], [9.112, 9.115, 9.657], [9.464, 6.742, 9.807], [1.959, 2.105, 10.099], [1.856, 2.006, 5.535], [1.643, 3.89, 8.131], [6.239, 1.643, 8.218], [8.667, 7.862, 1.36], [8.007, 0.932, 10.435], [2.404, 6.507, 1.582], [7.701, 3.773, 6.819], [4.228, 0.104, 9.226], [0.805, 8.54, 8.555], [7.825, 4.852, 8.894], [1.632, 6.261, 9.472], [1.746, 3.79, 2.133], [9.037, 1.548, 7.412], [10.358, 5.924, 7.542], [0.166, 4.927, 0.461], [6.031, 3.606, 10.307], [10.333, 8.074, 5.953], [8.46, 2.654, 2.351], [0.259, 0.025, 5.782], [5.471, 1.279, 1.522], [7.974, 5.08, 0.714], [4.771, 10.578, 4.068], [6.622, 8.645, 5.273], [8.878, 1.503, 4.738], [4.713, 8.893, 6.741], [0.503, 10.313, 3.082], [7.603, 4.073, 4.438], [2.269, 9.511, 5.235], [3.973, 2.636, 8.439], [9.914, 5.159, 2.946], [3.18, 6.967, 4.124], [10.285, 1.198, 1.256], [2.978, 0.795, 2.269], [8.494, 6.819, 4.476], [3.669, 7.894, 9.884], [3.791, 2.682, 3.724], [3.18, 4.343, 10.322], [4.211, 0.607, 6.612], [6.636, 9.989, 8.624], [4.887, 5.428, 8.313], [0.783, 7.65, 3.448], [7.79, 10.607, 2.233], [5.391, 3.126, 6.283]], "Si": [[6.37, 4.671, 0.67], [7.156, 3.282, 3.087], [3.187, 5.858, 5.322], [9.528, 1.446, 10.586], [2.325, 7.474, 2.884], [9.513, 8.061, 0.015], [4.657, 1.174, 8.101], [2.689, 3.26, 9.223]], "Ti": [[1.674, 8.049, 9.988], [6.836, 2.523, 5.637], [2.263, 0.318, 6.146], [7.771, 0.279, 7.656], [1.876, 10.343, 1.827], [9.073, 4.903, 10.079], [6.761, 0.217, 0.863], [1.934, 4.981, 0.759], [5.245, 9.338, 9.503], [0.499, 9.258, 4.842]], "Zr": [[5.803, 7.228, 6.81], [8.825, 5.155, 5.869], [10.349, 3.514, 1.926], [10.374, 2.022, 5.91], [9.654, 7.968, 8.003], [9.409, 0.517, 3.096], [9.671, 7.094, 2.89], [6.157, 3.772, 8.294]]}}, "run_times": ["melt and quench on the learned potential PET-MAD-S 1.6 (with VASP's single points, to correct its pressure), 6 runs (99 to 102 atoms): 7,425 to 14,618 s each on 4 vCPUs (AMD EPYC).", "r²SCAN+rVV10 relaxation in VASP, 6 runs (99 to 102 atoms): 969 to 3,484 s each on 16 vCPUs (AMD EPYC, Intel Xeon).", "r²SCAN response to a field in VASP, 4 runs (99 to 102 atoms): 1,648 to 2,562 s each on 16 vCPUs (AMD EPYC).", "r²SCAN+rVV10 force constants in VASP, 4 runs (99 to 102 atoms): 940 to 1,329 s each on 16 vCPUs (AMD EPYC, Intel Xeon).", "r²SCAN+rVV10 elastic constants in VASP, 6 runs (99 to 102 atoms): 2,009 to 2,480 s each on 16 vCPUs (AMD EPYC).", "HSE06 levels in VASP, 4 runs (99 to 102 atoms): 210 to 455 s each on 16 vCPUs (AMD EPYC, Intel Xeon).", "r²SCAN optical spectrum in VASP, 4 runs (99 to 102 atoms): 835 to 1,113 s each on 16 vCPUs (AMD EPYC).", "r²SCAN response to a field in VASP (again, by damped steps, as the Born charges had missed their sum rule) (99 atoms): 1,720 s on 16 vCPUs (Intel Xeon)."]}